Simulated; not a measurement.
{"formula": "CsGeAsTe3", "space_group": "P2_1/m", "property": "orbital make-up of the electronic states", "method": {"name": "r²SCAN+rVV10, with Löwdin's projections of the states", "program": "our DFT code", "known_error": "In our tests on 61 crystals, our DFT code and VASP agreed within 0.05 eV on a centre and 1 point on a share nine times in ten, but another choice of orbitals often changes a share by 10 to 60% of itself, and typically moves a centre by 0.1 eV, or by 0.3 for an early metal's d and 0.7 for a metal's p."}, "notes": ["Our DFT code projects the states on free atoms' orbitals, made orthogonal by Löwdin's method, and our own script averages over energy, so counts and shares are approximate.", "A shell's centre is the mean energy of the middle 80% of its filled states, over all its element's atoms, and its marks are the means around their 10% and 90% points. Its count includes its share of the bonds, so a formally empty shell has one too.", "Energies are from the valence-band top, and states are counted down to −17 eV. A shell may have gaps between its marks, so its centre is a mean and needn't be a level. Weight in a distant band can pull a mark far out, and the centre too.", "The shares of the highest filled and the lowest empty state are means over any states that are degenerate with them. Those within 0.3 eV can differ, since a flatter band nearby can outweigh that state.", "The rest of the states lies in shells that aren't named, such as most elements' outer s, or in no orbital, as between the atoms. Most metals' empty p shells aren't projected on, so their neighbours' counts and shares take in part of that weight.", "The empty d shell of Cs isn't projected on, so the other atoms' shares take in part of that weight.", "These states are calculated without spin–orbit coupling, which would split Cs 5p and Te 5p.", "The remaining notes are on the crystal's structure and ground state.", "Without spin–orbit coupling, a narrow gap in r²SCAN+rVV10 of a compound of Sb, Te, Hg or Tl can be too wide as well as too narrow."], "values": {"filled_shells": {"Cs 5p": {"electrons_per_atom": 6.0, "centre_eV": -9.22, "lower_mark_eV": -9.6, "upper_mark_eV": -8.9}, "Ge 4s": {"electrons_per_atom": 1.7, "centre_eV": -7.51, "lower_mark_eV": -11.6, "upper_mark_eV": -1.4}, "Ge 4p": {"electrons_per_atom": 2.3, "centre_eV": -3.53, "lower_mark_eV": -10.3, "upper_mark_eV": -1.1}, "As 4s": {"electrons_per_atom": 2.0, "centre_eV": -10.34, "lower_mark_eV": -13.5, "upper_mark_eV": -2.0}, "As 4p": {"electrons_per_atom": 2.9, "centre_eV": -4.19, "lower_mark_eV": -9.4, "upper_mark_eV": -2.2}, "Te 5s": {"electrons_per_atom": 1.8, "centre_eV": -10.82, "lower_mark_eV": -12.6, "upper_mark_eV": -7.1}, "Te 5p": {"electrons_per_atom": 4.4, "centre_eV": -2.28, "lower_mark_eV": -5.6, "upper_mark_eV": -0.7}}, "shares_within_0.3_eV_of_the_valence_band_top_percent": {"Te 5p": 64, "Ge 4s": 17, "Ge 4p": 10, "As 4s": 3, "As 4p": 2, "Te 5s": 1, "the rest": 3}, "shares_within_0.3_eV_of_the_conduction_band_bottom_percent": {"Te 5p": 36, "As 4p": 22, "Ge 4p": 20, "Ge 4s": 7, "Te 5s": 6, "As 4s": 1, "the rest": 8}, "shares_of_the_highest_filled_state_percent": {"Te 5p": 57, "Ge 4s": 20, "Ge 4p": 15, "As 4p": 3, "As 4s": 1, "Te 5s": 1, "the rest": 3}, "shares_of_the_lowest_empty_state_percent": {"Ge 4p": 34, "Te 5p": 18, "As 4p": 14, "Te 5s": 12, "Ge 4s": 9, "As 4s": 1, "the rest": 12}}, "structure": {"cell": {"a": 9.597, "b": 4.142, "c": 11.658, "beta": 113.77}, "sites": [["Cs", "2e", 0.0483, 0.25, 0.275], ["Ge", "2e", 0.432, 0.25, 0.5501], ["As", "2e", 0.5178, 0.25, 0.1496], ["Te", "2e", 0.3098, 0.25, 0.9059], ["Te", "2e", 0.6488, 0.25, 0.7845], ["Te", "2e", 0.7474, 0.25, 0.4195]], "relaxed_in": "r²SCAN+rVV10", "starting_structure": "a calculated one from the Alexandria database"}, "ground_state": {"method": "r²SCAN+rVV10", "program": "our DFT code", "energy_above_hull_meV_per_atom": 60, "magnetic_order": "none"}, "notes_on_the_results": {"notes": ["The highest energy at which Cs 5p holds most of the states is −8.91 eV, with no empty range between that and the next filled states."]}, "run_times": {"this_property": ["Our DFT code, r²SCAN+rVV10 single point with density of states (12 atoms, 84 k-points, 588-point k-mesh for the density of states): 57 s on 16 vCPUs (Intel Xeon)."]}}